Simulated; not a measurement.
{"formula": "Cu2FeCrO4", "space_group": "P-3m1", "property": "refractive index and optical absorption", "method": {"name": "r²SCAN+U by independent particles, moved to HSE06's gap, without excitons, local fields, phonons or spin–orbit coupling", "program": "dft", "known_error": "We have no test on magnets, and in our tests on 54 other crystals with direct gaps over 1.2 eV, it missed the refractive index measured below the gap by 3% on average."}, "notes": ["In a magnet one shift for all transitions is crude, and those within an ion's own shell, which colour many such crystals, are missing.", "The onsets share the error of HSE06's gap. In our tests on 44 magnetic insulators of 3d metals, HSE06 missed the measured gap, mostly an edge of absorption, by 0.7 eV on average, and was usually too wide.", "The remaining notes are on the crystal's structure and ground state.", "r²SCAN binds monovalent Cu in oxides too weakly against divalent Cu and the metal, by about 0.1 eV for each Cu atom in our test against measurement. So it makes Cu₂O unstable against CuO and Cu, though the real one is stable.", "In our tests on oxides, the gap in r²SCAN with a U missed measured ones by 0.5 eV on average, and was about as often too wide as too narrow.", "r²SCAN+U can choose the wrong magnetic order, or give one to a crystal that really has none."], "caution": "Some of these results are doubtful; see the notes after them.", "structure": {"cell": {"a": 3.012, "c": 11.391}, "sites": [["Cu", "2d", "1/3", "2/3", 0.2522], ["Fe", "1a", 0, 0, 0], ["Cr", "1b", 0, 0, 0.5], ["O", "2d", "1/3", "2/3", 0.0918], ["O", "2d", "1/3", "2/3", 0.4132]], "relaxed_in": "r²SCAN+U (U = 2.5 eV on Fe and 1 eV on Cr)", "starting_structure": "a calculated one from the Open Quantum Materials Database"}, "values": {"refractive_index_at_long_wavelengths": 2.53, "electronic_permittivity": 6.41, "refractive_index_at_589_nm": 2.79, "refractive_index_at_589_nm_by_polarisation": {"across c": 2.87, "along c": 2.65}, "birefringence_at_long_wavelengths": 0.16, "birefringence_at_589_nm": 0.22, "abbe_number": null, "onset_of_direct_absorption_at_1_per_μm_eV": 1.76, "onset_above_band_gap_eV": 0.01, "onset_of_direct_absorption_at_10_per_μm_eV": 2.58, "direct_absorption_at_589_nm_per_μm": 5.4, "efficiency_of_an_ideal_solar_cell_0.5_μm_thick_by_direct_absorption_percent": 27.4}, "ground_state": {"method": "r²SCAN+U", "program": "dft", "energy_above_hull_meV_per_atom": 8, "magnetic_order": "ferrimagnetic", "kind_of_order_is_decided_in_this_method": false}, "notes_on_the_results": {"notes": ["Every transition is moved up by 0.81 eV, which makes the least direct gap 1.76 eV, as in HSE06. That is also its band gap, to within 0.02 eV.", "The transition across r²SCAN+U's least direct gap, at L, is weak: its Kane energy 2|p|²/m is 0.16 eV, as a mean over polarisations (0.18 across c and 0.14 along c). The first transition at that point whose mean Kane energy is 1 eV or more lies 1.62 eV higher.", "Up to 9 eV, the mean ε₂, smoothed by 0.1 eV, has 5 peaks, of which the lowest in energy and the most prominent are 1.6 at 2.2 eV, 5.3 at 3.5 eV, 9.9 at 4.7 eV and 4.8 at 6.9 eV.", "Light of 589 nm lies above the direct gap, so the index there is the real part of a complex one, which we haven't tested and which can change fast with the wavelength. The mean index rises by 0.2729 from 656 to 486 nm, for an Abbe number of 6.6, which doesn't count, since the crystal absorbs at or near those wavelengths.", "Sunlight (AM1.5G) offers 21.1 mA/cm² above the band gap of 1.75 eV, of which a film 500 nm thick on a mirror, with no reflection at its front, absorbs 20.5. With only the radiative loss of a perfect absorber with that gap, a film's efficiency would be 27.4%.", "The remaining notes are on the crystal's structure and ground state.", "The magnetic order is undecided, since the lowest states are too close to rank with confidence.", "The gap depends on the order: in r²SCAN+U and on the same k-points, another state, with a net moment of 3.0 μB per formula unit, has a gap that is 0.20 eV wider."]}, "run_times": {"this_property": ["HSE06 single point with band energies (8 atoms, 98 k-points, bands at 4 k-points, spin-polarised): 25 s on 16 vCPUs (AMD EPYC).", "r²SCAN+U single point with independent-particle optics, 2 runs (8 atoms, 576 k-points, spin-polarised): 41 s (1 k-point for the optics, 21 empty bands) and 14 min (32 empty bands, k·p interpolation between the k-points) on 4 vCPUs (AMD EPYC).", "Together these used 65 vCPU-minutes."]}}